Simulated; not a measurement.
{"formula": "Mg30ZnNiO32", "space_group": "P4/mmm", "property": "electric field gradients and quadrupole couplings", "method": {"name": "r²SCAN+U (U = 2.4 eV on Ni)", "program": "our DFT code", "known_error": "In our tests on 74 crystals, none a known magnet or with a U, 83 quadrupole couplings lay typically 10% from the measured ones, but small ones can be far off, and in four salts with nearly degenerate d orbitals Fe's Mössbauer splittings were mostly 1.6 to 3 times too large."}, "notes": ["The gradients are for atoms at rest. Vzz is the tensor's principal value of largest size. A coupling is the size of eQVzz/h, for the isotope's tabulated quadrupole moment Q (Stone, IAEA, INDC(NDS)-0833, 2021). A site's number counts its element's sites in the structure's order.", "The gradient at Ni is less sure than the known error says. In our repeats of gradients over 0.3 × 10²¹ V/m² that passed our other checks, our DFT code's and VASP's sizes differed by over a quarter at 17 of 48 sites of Ni and 12 of 44 of Ir, against 4% of all others.", "The gradients are those of the magnetic state, whose order, uneven filling of the orbitals or slight distortion can give a site a gradient or an asymmetry that the structure's symmetry forbids. Where it makes a site's atoms differ, the largest is given. An NQR line leaves out the hyperfine field of that order, which would split it.", "The remaining notes are on the crystal's structure and ground state.", "In our tests on oxides of divalent Mn or Ni, the gap in r²SCAN with a U was mostly too narrow, by up to 1.8 eV.", "r²SCAN+U can choose the wrong magnetic order, or give one to a crystal that really has none."], "caution": "Some of these results are doubtful; see the notes after them.", "values": {"sites": {"Mg1": {"Vzz_1e21_V_per_m2": 0.03, "asymmetry": 0.0, "isotope": "25Mg", "quadrupole_coupling_size_MHz": 0.142, "highest_NQR_line_MHz": 0.043}, "Mg2": {"Vzz_1e21_V_per_m2": -0.009, "asymmetry": 0.0, "isotope": "25Mg", "quadrupole_coupling_size_MHz": 0.042, "highest_NQR_line_MHz": 0.013}, "Mg3": {"Vzz_1e21_V_per_m2": 0.111, "asymmetry": 0.18, "isotope": "25Mg", "quadrupole_coupling_size_MHz": 0.533, "highest_NQR_line_MHz": 0.159}, "Mg4": {"Vzz_1e21_V_per_m2": -0.109, "asymmetry": 0.33, "isotope": "25Mg", "quadrupole_coupling_size_MHz": 0.523, "highest_NQR_line_MHz": 0.154}, "Mg5": {"Vzz_1e21_V_per_m2": 0.056, "asymmetry": 0.28, "isotope": "25Mg", "quadrupole_coupling_size_MHz": 0.269, "highest_NQR_line_MHz": 0.079}, "Mg6": {"Vzz_1e21_V_per_m2": 0.037, "asymmetry": 0.31, "isotope": "25Mg", "quadrupole_coupling_size_MHz": 0.176, "highest_NQR_line_MHz": 0.052}, "Mg7": {"Vzz_1e21_V_per_m2": 0.047, "asymmetry": 0.28, "isotope": "25Mg", "quadrupole_coupling_size_MHz": 0.228, "highest_NQR_line_MHz": 0.067}, "Mg8": {"Vzz_1e21_V_per_m2": -0.102, "asymmetry": 0.44, "isotope": "25Mg", "quadrupole_coupling_size_MHz": 0.49, "highest_NQR_line_MHz": 0.142}, "Zn": {"Vzz_1e21_V_per_m2": 0.55, "asymmetry": 0.0, "Vzz_axis": "along c (towards a neighbouring O)", "isotope": "67Zn", "quadrupole_coupling_size_MHz": 1.63, "highest_NQR_line_MHz": 0.489}, "Ni": {"Vzz_1e21_V_per_m2": -0.64, "asymmetry": 0.0, "isotope": "61Ni", "quadrupole_coupling_size_MHz": 2.5, "highest_NQR_line_MHz": 1.25}, "O1": {"Vzz_1e21_V_per_m2": -0.044, "asymmetry": 0.0, "isotope": "17O", "quadrupole_coupling_size_MHz": 0.027, "highest_NQR_line_MHz": 0.008}, "O2": {"Vzz_1e21_V_per_m2": 4.31, "asymmetry": 0.0, "isotope": "17O", "quadrupole_coupling_size_MHz": 2.67, "highest_NQR_line_MHz": 0.8}, "O3": {"Vzz_1e21_V_per_m2": -0.013, "asymmetry": 0.86, "isotope": "17O", "quadrupole_coupling_size_MHz": 0.0083, "highest_NQR_line_MHz": 0.0023}, "O4": {"Vzz_1e21_V_per_m2": -0.038, "asymmetry": 0.85, "isotope": "17O", "quadrupole_coupling_size_MHz": 0.023, "highest_NQR_line_MHz": 0.006}, "O5": {"Vzz_1e21_V_per_m2": 0.033, "asymmetry": 0.21, "isotope": "17O", "quadrupole_coupling_size_MHz": 0.02, "highest_NQR_line_MHz": 0.006}, "O6": {"Vzz_1e21_V_per_m2": 1.86, "asymmetry": 0.04, "isotope": "17O", "quadrupole_coupling_size_MHz": 1.15, "highest_NQR_line_MHz": 0.345}, "O7": {"Vzz_1e21_V_per_m2": 2.41, "asymmetry": 0.01, "isotope": "17O", "quadrupole_coupling_size_MHz": 1.49, "highest_NQR_line_MHz": 0.448}, "O8": {"Vzz_1e21_V_per_m2": -0.053, "asymmetry": 0.77, "isotope": "17O", "quadrupole_coupling_size_MHz": 0.033, "highest_NQR_line_MHz": 0.009}}}, "structure": {"cell": {"a": 8.41, "c": 8.413}, "sites": [["Mg", "1a", 0, 0, 0], ["Mg", "1b", 0, 0, 0.5], ["Mg", "2e", 0, 0.5, 0.5], ["Mg", "2f", 0, 0.5, 0], ["Mg", "4j", 0.2502, 0.2502, 0], ["Mg", "4k", 0.2506, 0.2506, 0.5], ["Mg", "8s", 0.2502, 0, 0.2501], ["Mg", "8t", 0.2507, 0.5, 0.2505], ["Zn", "1c", 0.5, 0.5, 0], ["Ni", "1d", 0.5, 0.5, 0.5], ["O", "2g", 0, 0, 0.2501], ["O", "2h", 0.5, 0.5, 0.2517], ["O", "4i", 0, 0.5, 0.2503], ["O", "4l", 0.2499, 0, 0], ["O", "4m", 0.2501, 0, 0.5], ["O", "4n", 0.2475, 0.5, 0], ["O", "4o", 0.2487, 0.5, 0.5], ["O", "8r", 0.2504, 0.2504, 0.25]], "relaxed_in": "r²SCAN+U (U = 2.4 eV on Ni)", "starting_structure": "a calculated one from the Materials Project"}, "ground_state": {"method": "r²SCAN+U", "program": "our DFT code", "energy_above_hull_meV_per_atom": 3, "magnetic_order": "ferromagnetic", "kind_of_order_is_decided_in_this_method": false}, "notes_on_the_results": {"notes": ["Where the asymmetry is near 1, Vzz's sign and axis say little.", "The remaining notes are on the crystal's structure and ground state.", "The magnetic order is undecided, since the lowest states are too close to rank with confidence. The spins lie 8.4 Å or more apart and hardly couple, so they would be paramagnetic at all but the lowest temperatures."]}, "run_times": {"this_property": ["Our DFT code, r²SCAN+U single point with electric field gradients (64 atoms, 96 k-points, spin-polarised): 2.6 min on 16 vCPUs (Intel Xeon)."]}}